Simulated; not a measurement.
{"formula": "YZn10Al2", "space_group": "Fmmm", "property": "Bader charges", "method": {"name": "r²SCAN, with Bader's analysis of the density", "program": "our DFT code", "known_error": "In our tests on over 100 crystals, our DFT code's and VASP's mean charges of an element differed by 0.01 e in the median, and by about 0.3 e at most, in perchlorates, where our DFT code's match a calculation with all the electrons."}, "notes": ["Sites are numbered by element in the order of the structure's list, and are given only where an element's atoms differ by 0.05 e or more.", "A Bader charge is not an oxidation state: in a salt it's usually smaller, and in an alloy it also counts how the atoms share the space.", "Our own script averages the atoms' charges, and gives any maximum of the density on a bond between two like atoms of a non-metal or metalloid to those atoms.", "Electrons between the atoms, as in an electride, count as an atom's unless the density has a maximum there."], "structure": {"cell": {"a": 5.297, "b": 12.32, "c": 12.338}, "sites": [["Y", "4a", 0, 0, 0], ["Zn", "8d", 0.25, 0, 0.25], ["Zn", "16m", 0, 0.1082, 0.389], ["Zn", "16m", 0, 0.1767, 0.178], ["Al", "8e", 0.25, 0.25, 0]], "relaxed_in": "r²SCAN", "starting_structure": "a calculated one from the Alexandria database"}, "values": {"mean_charges_e": {"Y": 1.59, "Zn": -0.31, "Al": 0.75}, "charges_of_unlike_sites_e": {"Zn1": -0.13, "Zn2": -0.47, "Zn3": -0.24}, "mean_basin_volumes_Å3": {"Y": 16.3, "Zn": 16.1, "Al": 12.0}}, "ground_state": {"method": "r²SCAN", "program": "our DFT code", "energy_above_hull_meV_per_atom": 24, "magnetic_order": "none"}, "notes_on_the_results": {"notes": ["The remaining notes are on the crystal's structure and ground state.", "The crystal's relaxation began in space group C2/m with 13 atoms in the primitive cell, and ended within 0.03 Å of the higher symmetry of space group Fmmm."]}, "run_times": {"this_property": ["Our DFT code, r²SCAN single point with Bader charges (13 atoms, 450 k-points): 25 s on 16 vCPUs (AMD EPYC)."]}}